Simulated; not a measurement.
{"title": "the first reaction of F₂ near the Si–Ge back bond of (*Ge)₂(*GeH)SiH, on Si₀.₅Ge₀.₅(100)-(2×1), with one H on each dimer atom, at site 4", "sort": "an etchant's first reaction at a bond", "process": "chemical etching, by neutral molecules or atoms in a vacuum, with no ions, light or solvent", "equation": "the surface + F₂(g) → F (on a further Si48) + F (on the site's own Si53), with the surface's Ge46–Si53 (the named bond) parted, and Ge46–H77 formed", "notation": "A star marks an atom that is bound to the rest of the solid, a dot a dangling bond, and (g) one molecule or atom in the gas.", "surface": "Si₀.₅Ge₀.₅(100)-(2×1), with one H on each dimer atom.", "molecules": ["F₂, fluorine"], "method": {"slab": "The slab was cut from the bulk crystal, with 7 atomic layers and an H-capped back. The lowest 2 layers and their H are held. For this record DFT relaxed all but the 32 held atoms of the slab's 80 (Ge₂₈Si₂₈H₂₄), in a periodic cell of 11.07 by 11.07 Å at 90° (1.22 nm²) that is 25 Å high. The cell's sides and the held atoms' places were set beforehand, with our DFT code, another plane-wave PAW code.", "dft": "Plane-wave PAW DFT in VASP 6.6.1, with a cutoff of 500 eV, a 2×2 mesh of k-points shifted from Γ by 0.5 and 0.5 of a step, Gaussian smearing of 0.01 eV and a dipole correction. Each gas is one molecule in a box, at the same cutoff. The PAW datasets are VASP's F_GW_new, Ge_GW, Ge_d, H_GW and Si, whose projectors are applied in real space on slabs. Of an element's two, the one with the d shell as valence is for its atoms in the bonds that the search named, those that leave, those bound to N, O or F before the step, and a gas's. Structures were converged on r²SCAN+rVV10's own forces, to 0.03 eV/Å unless a doubt says otherwise, by our optimiser, in which a learned potential only chooses the next point. Each energy is then a single point from a fresh start, with its total moment held at a whole number. Where a closed shell on a slab had orbitals that polarise easily, or a narrow gap, a start with opposed moments was tried too, and a triplet if that won, if the gap was narrow or, in r²SCAN+rVV10, if one atom had filled and empty levels close together. A molecule with a small gap was tried at other total moments. Other methods began from r²SCAN+rVV10's moments, and on a slab kept an open shell's total. The lowest state is given, and that search can miss a lower one. The values in HSE06-D3(BJ), rev-vdW-DF2 and RPBE are such single points on r²SCAN+rVV10's structures, and not those methods' own minima or saddles. RPBE has no dispersion term, so can put a state that dispersion binds, as it does a large adsorbed molecule, far too high. Short launches in RPBE start each run, seed its spins, and print the charges of r²SCAN+rVV10's orbitals, which they then hold still. Their energies and forces, of which VASP can warn, aren't used. HSE06's exact exchange is on VASP's coarser grid (PRECFOCK = Fast), which by an estimate puts about 1% of such cases off by 0.02 to 0.05 eV, or over 10% of a small value.", "search": "Paths were searched with the potential PET-MAD (PET-MAD-S 1.6, learned from r²SCAN without spin), with D3(BJ) added. From 5 choices of reacting atoms it relaxed 80 poses with the bonds half made, tried to climb from 16 of them to saddles, and drove the bonds from 10 other starts, and found 10 paths, repeats included. The choices were of these sorts: end on; side on. One of the lowest paths was then tried in DFT. A lower path, or another reaction altogether, may exist. Any barrier between the gas and the path's start wasn't searched for in DFT. Beside those counts, a second search from 40 new starts, with another learned potential, offered DFT no further path. Paths that begin after some other reaction were refused.", "zero_point_terms": "They are harmonic, from the vibrations of 12 atoms at and around the reacting bonds, with all the others held. DFT's are from central differences of 0.03 Å, which soften the turning of an X–H, so that a free H₂'s or HF's reads up to about 200i cm⁻¹. "}, "known_errors": ["Where 17 saddles from the same search were set against experiments, mostly for small molecules on silicon and metals, r²SCAN+rVV10's energy from the gas was off by 0.38 eV on average (70% of their mean size), and too low in 16. Against seven measured activation energies of eliminations from silanes, halodisilanes and germanes in the gas, r²SCAN+rVV10 with zero-point terms was off by 0.18 eV on average (8%), and missed our mark on the changes between like reactions (0.28 eV off, or about 100% of their mean size). On those molecules ωB97M-V (7%) and CCSD(T) (5%) met our marks. The highest step of one atom's removal didn't predict the measured activation energies of eight whole etches of Si and SiO₂, and missed our mark. Three of those, all by halogens or their atoms, had a stage for which no path to a stable product was found, and the other five were off by 0.8 eV on average (about 80%). These checks, and any counts of repeated searches, are from calculations in our DFT code, another code. The quickest 26 of 28 steps that were searched afresh in both codes had the same sort of outcome, though in one a search found only a part of the path. Their r²SCAN+rVV10 barriers and other energies differed by a mean 0.018 eV (under 2%), and by at most 0.05 eV but for two reaction energies (0.13 and 0.28 eV), whose searches probably found different products. The other 2 weren't compared.", "In a random 44 steps with a whole barrier, a harder search from another seed moved that by a mean 0.04 eV (3%), and lowered no highest saddle by over 0.05 eV, but in two it found only a barrier 0.3 or 0.5 eV (5 or 48%) higher. Of eight with a partial or stray path, it lowered one by 1.05 eV (75% of those barriers' mean). Of 11 with no barrier, it gave a saddle in one. ", "Energies are electronic ones, extrapolated to no smearing, with no zero-point, thermal or entropy terms and no spin–orbit coupling. They hold for this slab and coverage, and the slab's size wasn't varied for this case.", "Only this bond was searched, so the etchant may react more easily at another. "], "doubts": ["The alloy is one random arrangement, with each layer half Ge and every dimer Si–Ge, whereas Ge gathers at a real face.", "Some of these results are doubtful; see the notes after them."], "reacting_bonds": {"mechanism_searched": "A search for the cleavage of just this bond found no path from the whole etchant and surface. So this one asked only for one F–F bond's parting beside it, and the equation tells what followed.", "how_the_search_began": "side on", "bonds_to_break": ["F81–F82"], "pairs_that_the_search_drew_together": ["Si53–F81", "Ge45–F82"], "bonds_free_to_break_or_stay": ["Si53–Ge45"]}, "outcome": "No barrier was found along this path. DFT followed it downhill to the reacted state. It starts 0.11 eV below the reactants apart, with the gas's nearest atom 2.9 Å from one of the surface's.", "values": [{"quantity": "barrier from the path's start to its end", "definition": "No saddle was found, in r²SCAN+rVV10. The other methods didn't test that.", "eV": {"r²SCAN+rVV10": 0.0}}, {"quantity": "reaction energy", "definition": "The energy of the path's end less that of the reactants apart. It's negative where the step releases energy. The product is the minimum in which this path ends, and may not be the lowest.", "eV": {"r²SCAN+rVV10": -5.9, "HSE06-D3(BJ)": -5.66, "rev-vdW-DF2": -5.71, "RPBE": -5.16}, "agreement": "The slab's 3 methods with dispersion agree on the sign, and span 0.24 eV, or 4% of r²SCAN+rVV10's value. RPBE, without dispersion, has the same sign as r²SCAN+rVV10.", "zero_point_term_to_add_eV": {"r²SCAN+rVV10": 0.04}}], "states": {"about": "All of these are r²SCAN+rVV10's, unless a key names another method. An atom's number is its place in the cell, and a bonded neighbour is any atom within about 1.3 times the sum of the covalent radii, which at a saddle can be a mere contact. Energies count from the surface before the step, with any arriving gas far away. Stiff vibrations are the harmonic ones above 1300 cm⁻¹, of the atoms around the reacting bonds alone. A slab's gap and edges are those of the whole thin slab at its k-points, surface states and underside included, so they aren't the material's own. Those points omit Γ, so they can overstate even the slab's gap, and serve only to compare states. Where a molecule has no bound empty level, its LUMO is a state of its box. The dipole is the whole cell's, and is positive where its positive end is on top. Bader's charges are left out where their basins were doubtful, and on a slab with covalent bonds between like atoms, where their signs can mislead. Hirshfeld's are on another scale, and are usually several times smaller. ", "in_order": [{"state": "the surface before the step", "is": "a minimum", "lengths_Å": {"Si53–Ge45": 2.39}, "stiff_vibrations_per_cm": [2078, 2085, 2160], "bonded_neighbours_Å": {"Ge45": "Si53 2.39, Si37 2.40, Si40 2.44, Ge52 2.45", "Si53": "H77 1.49, Ge46 2.38, Ge45 2.39, Ge50 2.45"}, "hirshfeld_charges_e": {"Ge45": -0.01, "Si53": 0.08}, "gap_eV": {"r²SCAN+rVV10": 1.68, "HSE06-D3(BJ)": 2.07}, "band_edges_from_the_vacuum_eV": {"r²SCAN+rVV10": {"highest_filled": -5.06, "lowest_empty": -3.38}, "HSE06-D3(BJ)": {"highest_filled": -5.27, "lowest_empty": -3.2}}, "dipole_e_Å": 0.01}, {"state": "the arriving gas", "is": "a molecule of F₂", "lengths_Å": {"F81–F82": 1.4}, "bonded_neighbours_Å": {"F81": "F82 1.40", "F82": "F81 1.40"}, "hirshfeld_charges_e": {"F81": 0.0, "F82": 0.0}, "homo_lumo_gap_eV": {"r²SCAN+rVV10": 4.66, "HSE06-D3(BJ)": 7.13}}, {"state": "the path's start", "is": "no minimum, but the point from which DFT's free relaxation began, as the potential's search placed it", "energy_eV": -0.11, "lengths_Å": {"F81–F82": 1.46, "Si53–F81": 4.22, "Ge45–F82": 5.46, "Si53–Ge45": 2.4}}, {"state": "the path's end", "is": "a minimum", "energy_eV": -5.9, "lengths_Å": {"F81–F82": 3.47, "Si53–F81": 3.73, "Ge45–F82": 3.39, "Si53–Ge45": 2.36}, "stiff_vibrations_per_cm": [1732, 2098, 2104], "bonded_neighbours_Å": {"Ge45": "Si53 2.36, Si37 2.39, Si40 2.43, Ge52 2.45", "Si53": "H77 1.60, F82 1.60, Ge45 2.36, Ge50 2.43", "F81": "Si48 1.70", "F82": "Si53 1.60"}, "hirshfeld_charges_e": {"Ge45": -0.01, "Si53": 0.28, "F81": -0.23, "F82": -0.18}, "gap_eV": {"r²SCAN+rVV10": 1.31, "HSE06-D3(BJ)": 1.71}, "dipole_e_Å": -0.16, "other_bonds_since_the_reactants": "Ge46–H77, Si48–F81 and Si53–F82 formed, and Ge46–Si53 parted"}]}, "structures": {"about": "Positions in Å of the reacting groups and the atoms that hold them, with the vacuum along +z. The minima and saddles are r²SCAN+rVV10's. The slab is periodic in its plane, so two bonded atoms may be printed a cell apart.", "the path's start": "Si37 8.28 5.54 12.38; Si40 11.11 2.76 12.60; Ge45 9.64 4.24 13.87; Ge46 12.35 6.98 13.95; Si48 12.52 1.28 13.84; Ge50 8.80 7.78 15.15; Ge52 7.78 3.32 15.19; Si53 10.53 6.05 15.17; H77 10.87 5.65 16.56; F81 11.43 3.14 18.09; F82 11.02 4.06 19.15", "the path's end": "Si37 8.23 5.59 12.35; Si40 11.14 2.74 12.59; Ge45 9.59 4.21 13.75; Ge46 12.64 7.14 13.72; Si48 12.30 1.53 14.33; Ge50 8.70 7.85 15.13; Ge52 7.79 3.34 15.15; Si53 10.18 5.92 15.27; H77 11.67 6.37 14.93; F81 11.44 2.43 15.49; F82 10.42 5.47 16.78"}, "notes_on_the_results": {"doubts": ["By the path's end, Ge46–Si53 parted too. The search didn't ask for that, and the energies include it."]}, "run_times": ["search for the step's paths with the learned potential PET-MAD and D3(BJ), 2 runs (82 atoms): 484 to 6,780 s each on 16 vCPUs (AMD EPYC).", "starts for a second search with the learned potential PET-MAD and D3(BJ), 2 runs (82 atoms): 216 to 286 s each on 8 vCPUs (AMD EPYC).", "searches for saddles and their ends with a learned potential, and not DFT, 2 runs (82 atoms): 112 to 180 s each on one shared H100.", "search for the lowest product with the learned potential PET-MAD and D3(BJ) (82 atoms): 276 s on 16 vCPUs (AMD EPYC).", "r²SCAN+rVV10 relaxation in VASP, with the learned potential PET-MAD choosing the steps, 4 runs (80 to 82 atoms): 257 to 488 s each on 32 vCPUs (AMD EPYC, Intel Xeon).", "r²SCAN+rVV10 single point in VASP, after a rough start in RPBE, 6 runs (80 to 82 atoms): 303 to 6,222 s each on 32 vCPUs (AMD EPYC, Intel Xeon).", "r²SCAN+rVV10 relaxation of a molecule in VASP, with the learned potential PET-MAD choosing the steps (2 atoms): 123 s on 8 vCPUs (AMD EPYC).", "r²SCAN+rVV10 single point of a molecule in VASP, after a rough start in RPBE (2 atoms): 95 s on 8 vCPUs (AMD EPYC).", "rev-vdW-DF2 single point of a molecule in VASP, after a rough start in RPBE (2 atoms): 82 s on 8 vCPUs (AMD EPYC).", "RPBE single point of a molecule in VASP, after a rough start in RPBE (2 atoms): 48 s on 8 vCPUs (AMD EPYC).", "HSE06-D3(BJ) single point of a molecule in VASP, after a rough start in RPBE (2 atoms): 30 s on 8 vCPUs (AMD EPYC).", "rev-vdW-DF2 single point in VASP, after a rough start in RPBE, 3 runs (80 to 82 atoms): 197 to 307 s each on 16 vCPUs (AMD EPYC, Intel Xeon).", "RPBE single point in VASP, after a rough start in RPBE, 3 runs (80 to 82 atoms): 127 to 237 s each on 16 vCPUs (AMD EPYC, Intel Xeon).", "HSE06-D3(BJ) single point in VASP, after a rough start in RPBE, 3 runs (80 to 82 atoms): 544 to 1,344 s each on 32 vCPUs (AMD EPYC, Intel Xeon).", "r²SCAN+rVV10 force constants by finite differences in VASP, 3 runs (80 to 82 atoms): 5,918 to 8,018 s each on 32 vCPUs (AMD EPYC, Intel Xeon).", "r²SCAN+rVV10 force constants by finite differences in VASP (2 atoms): 323 s on 8 vCPUs (AMD EPYC).", "r²SCAN+rVV10 search for saddles and their ends in VASP, with the learned potential PET-MAD choosing the steps (82 atoms): 13,182 s on 32 vCPUs (AMD EPYC).", "search for open lines to the bond with the learned potential PET-MAD and D3(BJ) (82 atoms): 297 s on 16 vCPUs (Intel Xeon).", "search for an intact product with the learned potential PET-MAD and D3(BJ) (82 atoms): 352 s on 16 vCPUs (AMD EPYC)."]}